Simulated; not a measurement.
{"formula": "Cu3N", "space_group": "Pm-3m", "property": "relaxed structure and formation energy", "method": {"name": "r²SCAN", "program": "dft", "known_error": "On compounds other than oxides and halides in our tests, it missed measured formation enthalpies by 0.06 eV per atom and volumes by 1.6% on average."}, "notes": ["A learned potential took the relaxation's first steps, and DFT finished it. No distortion of lower symmetry was looked for, except any that an order of spins or orbitals brings, so the crystal may be unstable against one.", "The hull is built from a list of measured and predicted phases of these elements, in the same method. Most of those were relaxed by a learned potential and then loosely by DFT, which in a few left the potential's cell as it was.", "In our tests the cohesive energies of 22 transition metals missed by 0.4 eV per atom on average, and a compound carries its elements' errors in proportion.", "The formation energy is relative to fcc Cu and N₂ molecules.", "The relaxed crystal is itself among the listed phases, one from the Materials Project."], "caution": "Some of these results are doubtful; see the notes after them.", "structure": {"cell": {"a": 3.787}, "sites": [["Cu", "3c", 0, 0.5, 0.5], ["N", "1b", 0.5, 0.5, 0.5]], "relaxed_in": "r²SCAN", "before_relaxation": {"source": "a measured one from the Crystallography Open Database", "space_group": "Pm-3m", "cell": {"a": 3.814}, "sites": [["Cu", "3c", 0, 0.5, 0.5], ["N", "1b", 0.5, 0.5, 0.5]]}}, "values": {"formation_energy_eV_per_atom": 0.238, "energy_above_hull_meV_per_atom": 242, "cohesive_energy_eV_per_atom": 3.88, "band_gap_eV": 0.23, "gap_is_direct": false, "least_direct_gap_eV": 0.81, "density_g_per_cm3": 6.26, "volume_Å3_per_atom": 13.58, "magnetic_order": "none", "dimensions_of_bonding": 3, "is_polar": false, "nearest_neighbours_Å": {"Cu–N": 1.89}, "neighbours": {"Cu": "2 N at 1.89 Å (180° apart) and 8 Cu at 2.68 Å", "N": "6 Cu at 1.89 Å [NCu₆ octahedron]"}, "lowest_mixture_of_other_formulas": [{"formula": "Cu", "share_of_atoms": 0.75}, {"formula": "N2", "space_group": "Pa-3", "share_of_atoms": 0.25, "formation_energy_eV_per_atom": -0.016, "structure_is_from": "the Materials Project"}], "energy_above_that_mixture_meV_per_atom": 242}, "measured": ["Measured at an unlisted temperature: a = 3.814 Å (Zachwieja and Jacobs, Journal of the Less-Common Metals 161, 175, 1990; COD 1536894). The relaxed volume is 2.1% smaller.", "The measured enthalpy of formation is 0.19 eV per atom, at 298 K, taken here to be of the form with space group Pm-3m (quoted by Stevanović et al., Physical Review B, 2012).", "The measured least direct gap is 1.68 eV, at 300 K, by optical absorption, on a polycrystalline film (Birkett et al., Physical Review B, 2017).", "The measured electron mobility is 200 cm²/(V s), the top of a range from 180, on a film (Matsuzaki et al., Advanced Materials, 2018).", "A measured enthalpy of formation is usually for about 298 K, and from the elements in their standard states. It includes zero-point motion and the heat that the compound and its elements take up from 0 K, which a calculated formation energy leaves out.", "Measured: band gap 1.75 eV.", "Measured: density 5.84 g/cm³ (298 K).", "Measured: formation enthalpy 74.4 kJ/mol, or 0.193 eV/atom (D0_9, 298.15 K).", "Measured: formation enthalpy 17.8 kcal/mol (298 K).", "Measured: optical gap 1.92 eV (anti-ReO3, UV-vis absorption).", "Measured on Cu3N (Pm-3m): smallest direct gap 1.77 eV (direct Tauc gap, N-rich film sputtered in N2+Ar at 3.5 Pa, surface oxidised, transmission).", "Measured on Cu3N (Pm-3m): smallest direct gap 2.15 eV (film, direct, activated reactive evaporation).", "Measured on Cu3N (Pm-3m): smallest direct gap 2.15 eV (film, deposited in pure N2 at 5.0 Pa, Tauc plot).", "Measured: volume 13.87 Å³/atom (diffraction)."], "notes_on_the_results": {"notes": ["With a gap as narrow as this crystal's, r²SCAN can put the wrong valley lowest, as it does in Ge.", "Learned potentials relaxed some other structures of this formula and put them higher, and DFT didn't calculate them, so one may still be lower.", "No moments survive from a start with parallel spins.", "The band gap is indirect, from R to M. The least direct gap lies at a point near k = (0.5, 0.5, 0.27). Here k is in the reciprocal axes of the conventional cell.", "In r²SCAN, a gap as narrow as this crystal's is often half the real one, or less."]}, "run_times": {"relaxation_and_ground_state": ["r²SCAN single point, 5 runs (4 atoms): from 1 s (256 k-points, light settings) to 3 s (256 k-points, spin-polarised) on 4 vCPUs (Intel Xeon), summing to 10 s.", "r²SCAN relaxation (4 atoms, 500 k-points, 4 steps): 5 s on 4 vCPUs (Intel Xeon).", "r²SCAN single point with band energies, 2 runs (4 atoms, 500 k-points): 3 s (bands at 13 k-points) and 4 s (bands at 86 k-points) on 4 vCPUs (Intel Xeon).", "Together these used 88 vCPU-seconds."]}}